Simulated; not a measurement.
{"property": "adsorption energy", "adsorbate": "SiH3(NSi2H6)", "adsorbate_name": "trisilylamine", "adsorbate_formula": "H9NSi3", "surface": "bare anatase TiO₂(101)", "series": ["Adsorption of the monoaminosilanes on bare anatase TiO₂(101), changing the amino group", "Adsorption of SiH3(NSi2H6) on bare oxides, changing the oxide"], "definition": "The energy of the slab with one adsorbate, less those of the relaxed clean slab and the free adsorbate, so that a negative one means binding. It has no zero-point, thermal or spin–orbit term.", "method": "Plane-wave PAW DFT, with a dipole correction and Gaussian smearing of 0.01 eV, extrapolated to none. r²SCAN+rVV10 relaxed the slabs at a cutoff of 570 eV with the Γ point. rev-vdW-DF2, RPBE-D3, HSE06-D3 and ωB97M-V are self-consistent single points on those structures, at 510 eV (570 for ωB97M-V). D3 is the dftd3 library's, with zero damping for RPBE and Becke–Johnson damping for HSE06. The free adsorbate is in a box, at Γ, relaxed from a conformer that the learned potential OrbMol chose. The DFT code's cutoffs are the middle of a smooth edge, and its single points have its search for lower electronic states. The slab's runs have no spin, and that with the adsorbate was tested for a magnetic state.", "slab": "The slab was cut from the bulk crystal, with 4 corrugated layers, of which the lowest is held. Its back is bare and relaxed. Its cell has 96 O and 48 Ti, and one adsorbate on one side, which is 0.86 per nm².", "search": "The learned potential PET-MAD with D3 and another learned potential proposed poses from 240 starts and 48 further moves. DFT took a few steps in 13 trials, and went on to relax 5. The search was for the whole molecule, and didn't look for its reactions, whose products may lie much lower. Starts were put in contact, so a barrier may lie between the gas and a structure here.", "known_errors": "Against 25 measured energies of small molecules on bare MgO, TiO₂ and ZnO, r²SCAN+rVV10 passed our check. It missed them by 0.12 eV on average (20% of their mean), always binding too strongly, and changes between like cases by 0.08 eV (23%). The other methods' errors in the energies were 9% in rev-vdW-DF2, 17% in RPBE-D3, 24% in HSE06-D3 and 19% in ωB97M-V. None of those adsorbates had Si, so this case counts as unchecked. In 76 adsorptions of molecules on silicon and, less often, its oxide and nitride, mostly weak ones, the mean differences from our values corrected to CCSD(T) were 8% (0.05 eV) for r²SCAN+rVV10, 10% for rev-vdW-DF2, 12% for ωB97M-V, 15% for RPBE-D3 and 17% for HSE06-D3. In 70 random cases, two searches that were at least as thorough as this one differed by over 0.05 eV in five (by up to 1.2 eV, or about 50%), and in a sixth only one of them found a minimum with the molecule whole. So a lower structure is missed in a few per cent or more. In 25 cases, 1.3 to 2 times the area moved the energy by 0.02 eV on average (1%), and 0.19 at most. In 27 cases on nine crystalline faces, a slab half as thick again moved it by 0.01 eV on average (1%) and 0.08 at most, but on rutile TiO₂(110) the thickness moved it by up to 0.3 eV (12%).", "doubts": ["Some of these results are doubtful; see the notes after them."], "adsorption_energy_eV": {"r²SCAN+rVV10": -0.92, "rev-vdW-DF2": -0.75, "RPBE-D3": -0.88, "HSE06-D3": -1.17, "ωB97M-V": -0.98}, "agreement": "The 5 functionals agree on the sign. They span 0.42 eV, or 46% of r²SCAN+rVV10's value.", "lower_product_from_another_start": {"about": "So in r²SCAN+rVV10 the whole adsorbate is at best metastable. The barrier to this wasn't calculated and may be high, and other products may lie lower.", "mesh": "This state may have a partly filled band, so it and the clean slab also had single points with a Γ-centred 3×3 mesh. Those raise its energy in r²SCAN+rVV10 by 0.25 eV (15% of the first value), and give the values here. A rise from filling a band belongs to this coverage, and would be smaller for a more dilute adsorbate.", "binding": "It is split into H8NSi3 (bonded to the surface's O) and H (bonded to the surface's O). Within the adsorbate 1 Si–H bond opened.", "energy_from_the_same_zero_eV": {"r²SCAN+rVV10": -1.42, "rev-vdW-DF2": -1.31, "RPBE-D3": -1.32, "HSE06-D3": null, "ωB97M-V": null}, "why_null": {"HSE06-D3": "It was run only on the first mesh, which is too coarse for this state.", "ωB97M-V": "This state may have a partly filled band, which a hybrid with full exchange at long range doesn't suit."}, "the_same_on_the_first_mesh_which_is_too_coarse_eV": {"r²SCAN+rVV10": -1.67, "rev-vdW-DF2": -1.56, "RPBE-D3": -1.57, "HSE06-D3": -1.48, "ωB97M-V": null}}, "log10_of_the_desorption_rate_per_s": {"about": "Only an estimate, which takes the binding energy for the barrier. Its prefactor of 1e16 per second is assumed, and could be off by two or three powers of ten. Each 0.1 eV of error in the energy is about another, and r²SCAN+rVV10 mostly binds too strongly, so the true rate is probably higher, and may lie outside the range. A reaction may come first.", "150 °C": {"r²SCAN+rVV10": 5, "range_over_the_functionals": [2, 7]}, "300 °C": {"r²SCAN+rVV10": 8, "range_over_the_functionals": [6, 9]}}, "in_r²SCAN+rVV10": {"geometry": {"about": "A bond here is a distance within 0.4 Å of the sum of two covalent radii, or 0.3 Å with H.", "binding": "1 of its H is bonded to 1 Ti of the surface.", "bonds_to_the_surface": {"adsorbate H (which had bonds to 1 Si) to surface Ti (which had bonds to 5 O)": {"ang": [2.2], "bond_index_ICOBI": [0.07]}}, "height_of_its_lowest_N_over_the_outermost_O_ang": 2.43, "its_most_changed_bonds_free_and_adsorbed_ang": {"Si–H": [[1.484, 1.504], [1.484, 1.504], [1.485, 1.474], [1.484, 1.474]], "Si–N": [[1.733, 1.747], [1.733, 1.732], [1.733, 1.733]]}, "largest_move_in_the_slab_but_for_H_ang": {"O": 0.08}, "shortest_distance_to_its_periodic_images_ang": 6.06}, "parts_of_the_energy_eV": {"straining_the_slab": 0.05, "straining_the_adsorbate": 0.12, "between_its_periodic_images_without_the_slab": 0.0, "joining_the_two_in_those_shapes": -1.09}, "rVV10's_term_within_the_whole_eV": -0.43, "bader_charges_e": {"net_on_the_adsorbate's_atoms": 0.09, "at_its_closest_bonds_before_and_after": {"adsorbate H (which had bonds to 1 Si)": [-0.7, -0.71], "surface Ti (which had bonds to 5 O)": [2.29, 2.29]}}, "dipole_of_the_free_adsorbate_debye": 0.01, "shift_of_the_vacuum_level_on_adsorption_eV": -0.49, "other_relaxed_structures_on_the_first_mesh": [{"binding": "Its H is near enough to the surface's Ti for a long or partial bond.", "closest_bonds": ["adsorbate H (which had bonds to 1 Si) to surface Ti (which had bonds to 5 O), 2.22 Å"], "energy_from_the_same_zero_eV": -0.82}], "structure": {"about": "In Å, from the slab's nearest atom, with z along the outward normal.", "cell_ang": [[11.325, 0.0, 0.0], [0.0, 10.247, 0.0], [0.0, 0.0, 34.0]], "adsorbate": ["Si 0.40 -0.05 3.33", "H 0.52 -1.14 4.33", "H 0.12 -0.80 2.05", "H -0.75 0.82 3.60", "Si 1.86 2.59 3.31", "N 1.88 0.85 3.28", "Si 3.38 -0.02 3.34", "H 0.61 3.02 3.99", "H 3.04 3.04 4.08", "H 1.91 3.29 2.00", "H 3.66 -0.78 2.07", "H 4.51 0.89 3.59", "H 3.29 -1.09 4.36"], "nearest_atoms_of_the_slab": ["Ti 0.00 0.00 0.00", "Ti 3.79 0.00 0.00", "O 1.89 3.18 -0.60", "O 1.89 -0.48 0.12", "O 3.77 1.63 0.85", "O 0.02 1.63 0.86", "Ti 1.89 5.13 0.00", "O -1.89 -0.50 0.19", "O 5.68 -0.50 0.20", "O 0.00 -1.95 -0.57", "O 3.79 -1.95 -0.57", "O 3.78 4.63 0.20", "O 0.00 4.63 0.20", "Ti 3.78 2.79 -0.58", "Ti 0.01 2.79 -0.58", "O 1.89 -3.50 0.85", "Ti 1.89 -2.34 -0.58", "O -1.88 -3.51 0.85", "O 5.67 -3.51 0.85", "Ti -1.88 -2.34 -0.57", "Ti 5.67 -2.34 -0.57"]}}, "orbital_levels_from_the_vacuum_eV": {"about": "A thin slab's edges differ from a thick crystal's, and may be those of either face. An empty level within 1.2 eV of the vacuum is left out.", "r²SCAN+rVV10": {"clean_slab_over_the_whole_zone": {"highest_filled": -7.73, "lowest_empty": -4.96}, "free_adsorbate": {"highest_filled": -6.68}, "clean_slab_on_the_mesh": {"highest_filled": -7.85, "lowest_empty": -4.96}, "with_the_adsorbate_on_the_mesh": {"highest_filled": -7.05, "lowest_empty": -4.48, "shares_of_those_on_the_adsorbate": [0.9, 0.0]}}, "HSE06": {"clean_slab_over_the_whole_zone": {"highest_filled": -8.46, "lowest_empty": -4.55}, "free_adsorbate": {"highest_filled": -7.3}, "clean_slab_on_the_mesh": {"highest_filled": -8.58, "lowest_empty": -4.55}, "with_the_adsorbate_on_the_mesh": {"highest_filled": -7.64, "lowest_empty": -4.06, "shares_of_those_on_the_adsorbate": [0.92, 0.0]}}}, "notes_on_the_results": {"doubts": ["In the product from another start the highest filled level lies on the slab, and in HSE06 is 3.7 eV above that of the clean one, when both are counted from the vacuum on the slab's far side. That is close to the clean one's gap on the relaxations' mesh (4.0 eV), given that a transfer of charge also shifts the bands. So electrons have probably gone into the slab's conduction band. That energy may then depend more than usual on the coverage and the functional, and a self-trapped state, which could be lower, wasn't searched for."]}, "runs_below": "They are those on the slab with its adsorbate, and any that ran out of memory. The references' had like inputs, and are left out with their warnings. The first steps were stopped after six on purpose, which the DFT code can call a failure.", "run_times": ["relaxations with a learned potential, and not DFT (157 atoms): 44 s on one shared H100.", "search for poses with the learned potential PET-MAD-S 1.6.0 and D3 (157 atoms): 2,812 s on 16 vCPUs (AMD EPYC).", "r²SCAN+rVV10 first steps from several poses in the DFT code, 4 runs (157 atoms): 241 to 452 s each on 8 vCPUs (AMD EPYC).", "r²SCAN+rVV10 relaxation, 5 runs (157 atoms): 76 to 443 s each on 8 vCPUs (AMD EPYC).", "r²SCAN+rVV10 single point, 2 runs (157 atoms): 281 to 344 s each on 8 vCPUs (AMD EPYC).", "run in the DFT code that needed more memory: 215 s on 8 vCPUs (AMD EPYC).", "r²SCAN+rVV10 single point, 2 runs (157 atoms): 270 to 382 s each on 16 vCPUs (AMD EPYC).", "rev-vdW-DF2 and RPBE single points, 2 runs (157 atoms): 77 to 80 s each on 8 vCPUs (AMD EPYC, Intel Xeon).", "HSE06 single point (157 atoms): 15 s on one H200.", "ωB97M-V single point, 2 runs (157 atoms): 28 to 47 s each on one H200.", "HSE06 single point (157 atoms): 18 s on one H100.", "rev-vdW-DF2 single point (157 atoms): 148 s on 16 vCPUs (Intel Xeon).", "RPBE single point (157 atoms): 378 s on 16 vCPUs (Intel Xeon)."]}